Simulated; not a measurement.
{"formula": "Cs3Sr2F7", "space_group": "I4/mmm", "property": "effective masses", "method": {"name": "r²SCAN without spin–orbit coupling or phonons, as the bare bands' conductivity masses, averaged over each edge's carriers at 300 K", "program": "The DFT code and BoltzTraP2 26.3.1", "known_error": "We have no test on bands as narrow as its holes', whose masses depend strongly on the functional, and whose real carriers often hop as small polarons, while in our tests the electrons' masses of 12 semiconductors were 8% off HSE06's."}, "notes": ["A carrier's mass is the harmonic mean over directions.", "The distance to the next band is the least at one k-point, among the states within 0.1 eV of the edge.", "A density-of-states mass gives the effective density of states at 300 K, and can lie under the conductivity mass where a band isn't parabolic.", "Values are capped at 50 mₑ. A heavier mass is only rough, and the interpolation's noise can make it far too light.", "Coordinates of k are in the reciprocal axes of the conventional cell.", "The remaining notes are on the crystal's structure and ground state.", "The gap of a halide in r²SCAN is typically 25 to 35% too narrow, by our tests."], "structure": {"cell": {"a": 4.751, "c": 24.389}, "sites": [["Cs", "2a", 0, 0, 0], ["Cs", "4e", 0, 0, 0.1869], ["Sr", "4e", 0, 0, 0.4018], ["F", "2b", 0, 0, 0.5], ["F", "4e", 0, 0, 0.3039], ["F", "8g", 0, 0.5, 0.0964]], "relaxed_in": "r²SCAN", "starting_structure": "a calculated one, made by putting other elements into a structure from the Materials Project or the Crystallography Open Database and relaxing it with the learned potential PET-OMat"}, "values": {"electron_mass_mₑ": 0.52, "electron_masses_by_direction_mₑ": {"in the ab plane": 0.47, "along c": 0.63}, "electron_density_of_states_mass_mₑ": 0.51, "effective_density_of_conduction_states_at_300_K_per_cm3": 9.2e+18, "conduction_bottom_at": "Γ", "distance_to_the_next_conduction_band_eV": 0.83, "hole_mass_mₑ": "over 50", "hole_masses_by_direction_mₑ": {"in the ab plane": "over 50", "along c": "over 50"}, "hole_density_of_states_mass_mₑ": 40, "effective_density_of_valence_states_at_300_K_per_cm3": 6.5e+21, "valence_top_at": "zone-boundary point k = (0.5, 0, 0.5)", "distance_to_the_next_valence_band_eV": 0.05}, "ground_state": {"method": "r²SCAN", "program": "dft", "energy_above_hull_meV_per_atom": 18, "magnetic_order": "none"}, "notes_on_the_results": {"notes": ["Holes, whose edge lies at the zone-boundary point k = (0.5, 0, 0.5): 120 mₑ in the ab plane and 310 along c, with a harmonic mean of 150. Their density-of-states mass, with all bands and valleys, is 40.5 mₑ. At the edge's own wavevector, the next band lies 0.17 eV lower. Among the states within 0.1 eV of the edge, that vertical distance falls to about 0.05 eV."]}, "run_times": {"this_property": ["r²SCAN single point with band energies, 2 runs (12 atoms, 49 k-points): 5 s (bands at 1 k-point) and 8 s (bands at 30 k-points) on 4 vCPUs (AMD EPYC).", "r²SCAN single point with band energies, 4 runs (12 atoms, 49 k-points): from 8 s (bands at 119 k-points) to 24 s (bands at 320 k-points) on 16 vCPUs (AMD EPYC), summing to 50 s.", "BoltzTraP2, band interpolation and Boltzmann transport (12 atoms, 11 bands, 180 irreducible k-points): 5 s on 4 vCPUs (Intel Xeon).", "Together these used 15 vCPU-minutes."]}}